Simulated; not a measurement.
{"material": "amorphous Be₀.₈Al₀.₂O₁.₁ on monolayer MoS₂", "family": "amorphous insulators on monolayer channels", "design": {"channel": "MoS2", "host": "Be", "guest": "Al", "share": 0.2, "nitrogen": 0}, "what": "one periodic stack of amorphous Be₀.₈Al₀.₂O₁.₁ and monolayer MoS₂, with two interfaces", "formula": "Al16Be64Mo12H8O92S24", "method": "A stack is periodic, with one perfect trigonal prismatic sheet of 12 formula units between the two faces of a film of the insulator. The film was melted and quenched alone by the learned potential PET-MAD, with every mass set to 25 u, and four hydrogens on each face, which extra anions balance (two H₂O in an oxide). Restraints kept it within 21 Å, the anions apart, and each hydrogen on an anion near its face. That potential, with D3's dispersion, laid the sheet on the film and set the stack's height. Then r²SCAN+rVV10 relaxed its atoms for up to about eight steps at Γ, and r²SCAN at one other k-point lined up the sheet and the film's middle by the potentials at their atoms. The insulator's edges are medians over 6 cells of the glass alone, which PET-MAD quenched and r²SCAN relaxed. They are from PBE0 with 1/ε∞ of exact exchange, in one snapshot of PET-MAD's zero-point and 300 K vibrations. The sheet is cut from the 2H crystal, as r²SCAN+rVV10 relaxes that. Its edges are the free sheet's in HSE06, each moved as spin–orbit coupling moves r²SCAN's. The code is our DFT code, but for the crystal, the spin–orbit shifts and the glass's ε∞, which are VASP's.", "check_against_measurements": {"summary": "This method failed its check, against 20 barriers for holes by photoemission on MoS₂ and WS₂ of one or more layers. A change of insulator was 1.31 eV off (root mean square), where 0.5 was allowed and predicting no change gives 1.28. The values were 1.0 eV off, and the worst, one each of TiO₂ and ZnO, 2.5 eV. Three changes of channel on silica were 0.95 eV off, against 0.57. Six conduction edges by internal photoemission were from 0.4 eV too low to 1.4 eV too high. These figures are from before hydrogen was tethered to the anions in the melt. The channel's gap, which the barrier for electrons subtracts, is unchecked, as are the density, the permittivity and the bonds.", "properties": {}}, "caveats": ["The barriers rest on the dipoles of the film's faces, which the potential and the assumed amount of hydrogen set, and the standard errors leave that out. The potential feels no long-range field, and nothing keeps a film unpolarised. So a stack's barriers are for the film's middle, between faces whose own can differ by 2 eV. An insulator that is grown on a sheet may meet it quite differently, and its screening of the sheet's gap isn't included.", "A stack has a gap if r²SCAN gives it over 0.3 eV at its one k-point. The others are averaged in, and the mean is unsound if they are the majority.", "By our own rule, a cell is partly crystallised if its cations' strongest Bragg peak is over half a perfect crystal's. Glassy ones have 0.15 to 0.4 of it, and some lie between.", "The hybrid's gaps of these glasses can miss those of real films by about 2 eV either way. Silica's is 9.9 eV against a measured 8.9 (Afanas'ev and Stesmans, 2000).", "The quick quench leaves defects in some films, such as molecules of water, or silicon with under four anions."], "this_stack": {"electron_barrier_ev": 3.299, "hole_barrier_ev": 2.613, "r2scan_gap_at_one_k_point_ev": 2.098}, "mean_of_all_stacks": {"electron_barrier_ev": 3.667, "hole_barrier_ev": 2.246, "percent_with_a_gap": 100.0}, "partly_crystallised": false, "strongest_bragg_peak_of_the_cations": 0.264, "closest_pair_across_without_hydrogen": {"atoms": "S–O", "angstrom": 2.81}, "hydrogens_on_no_anion": 0, "oxygens_with_two_or_more_hydrogens": 0, "quench_ps": 15.0, "structure_from_learned_potential": {"lattice_angstrom": [[11.0, 0.0, 0.0], [-5.5, 9.526, 0.0], [0.0, 0.0, 24.82]], "sites_fractional": [["Mo", 0.1724, 0.6597, 0.0579], ["S", 0.8382, 0.3252, 0.9957], ["S", 0.8387, 0.3257, 0.1203], ["Mo", 0.3388, 0.9923, 0.0574], ["S", 0.0062, 0.6585, 0.9948], ["S", 0.0056, 0.6601, 0.1201], ["Mo", 0.1728, 0.1587, 0.0576], ["S", 0.84, 0.8269, 0.9941], ["S", 0.839, 0.8261, 0.1192], ["Mo", 0.3402, 0.4917, 0.0577], ["S", 0.0072, 0.1593, 0.9947], ["S", 0.0057, 0.1585, 0.1202], ["Mo", 0.5058, 0.8252, 0.0573], ["S", 0.1753, 0.4947, 0.9962], ["S", 0.1736, 0.4932, 0.1205], ["Mo", 0.5058, 0.3247, 0.0577], ["S", 0.1732, 0.993, 0.9945], ["S", 0.1721, 0.9921, 0.12], ["Mo", 0.6725, 0.6585, 0.0564], ["S", 0.3397, 0.3251, 0.9956], ["S", 0.3393, 0.3251, 0.1206], ["Mo", 0.8395, 0.9931, 0.057], ["S", 0.5048, 0.6586, 0.9945], ["S", 0.5071, 0.6575, 0.1192], ["Mo", 0.6715, 0.1583, 0.0575], ["S", 0.3384, 0.8256, 0.9948], ["S", 0.3392, 0.8264, 0.12], ["Mo", 0.8394, 0.4927, 0.0578], ["S", 0.5053, 0.1584, 0.9948], ["S", 0.5056, 0.1585, 0.1201], ["Mo", 0.0065, 0.826, 0.057], ["S", 0.6725, 0.4906, 0.9947], ["S", 0.6723, 0.4932, 0.12], ["Mo", 0.0065, 0.3257, 0.0579], ["S", 0.6723, 0.9928, 0.9946], ["S", 0.6732, 0.9927, 0.1198], ["Be", 0.9696, 0.6082, 0.669], ["O", 0.9522, 0.9093, 0.7105], ["O", 0.6666, 0.7069, 0.2809], ["O", 0.2339, 0.9442, 0.5954], ["O", 0.5193, 0.2812, 0.8504], ["O", 0.063, 0.0416, 0.6277], ["O", 0.6748, 0.9604, 0.2855], ["O", 0.6055, 0.7371, 0.7399], ["Be", 0.3905, 0.5683, 0.3225], ["Be", 0.071, 0.0387, 0.308], ["Be", 0.4066, 0.2459, 0.3998], ["Be", 0.2195, 0.3437, 0.6657], ["Be", 0.52, 0.6253, 0.5166], ["O", 0.1494, 0.2256, 0.7075], ["O", 0.4964, 0.7617, 0.2207], ["O", 0.6287, 0.7527, 0.5499], ["O", 0.0745, 0.5851, 0.8313], ["O", 0.1829, 0.3128, 0.498], ["Be", 0.6621, 0.659, 0.7087], ["O", 0.528, 0.5207, 0.8828], ["Be", 0.6214, 0.3877, 0.4621], ["O", 0.0449, 0.8009, 0.7993], ["Be", 0.3844, 0.1626, 0.8211], ["Be", 0.6649, 0.7881, 0.7993], ["O", 0.4496, 0.0593, 0.7583], ["O", 0.1263, 0.7074, 0.3189], ["Be", 0.559, 0.4298, 0.5586], ["Be", 0.9227, 0.2772, 0.6581], ["O", 0.3045, 0.202, 0.78], ["Al", 0.852, 0.601, 0.5211], ["O", 0.6826, 0.3856, 0.7656], ["O", 0.3277, 0.8561, 0.6694], ["O", 0.8488, 0.2733, 0.5176], ["O", 0.0861, 0.0361, 0.4531], ["Be", 0.4408, 0.3586, 0.8711], ["Be", 0.7071, 0.713, 0.5923], ["Be", 0.3627, 0.9501, 0.8039], ["O", 0.7925, 0.4936, 0.6648], ["O", 0.33, 0.1382, 0.6718], ["O", 0.4507, 0.7228, 0.4848], ["Be", 0.4551, 0.5538, 0.635], ["O", 0.1688, 0.2033, 0.3183], ["Be", 0.0698, 0.5113, 0.7163], ["O", 0.6205, 0.6166, 0.6485], ["O", 0.0016, 0.3505, 0.7102], ["O", 0.3322, 0.0899, 0.3954], ["Be", 0.3277, 0.2945, 0.2996], ["O", 0.6398, 0.1994, 0.3254], ["Be", 0.729, 0.9601, 0.4176], ["Be", 0.9454, 0.891, 0.4506], ["Be", 0.4132, 0.2884, 0.6355], ["Be", 0.0275, 0.6556, 0.7891], ["O", 0.9113, 0.1143, 0.7546], ["Al", 0.5813, 0.0087, 0.3317], ["Be", 0.2876, 0.7605, 0.3325], ["Be", 0.7925, 0.5131, 0.731], ["O", 0.9519, 0.0955, 0.5271], ["O", 0.8838, 0.7527, 0.4882], ["O", 0.8236, 0.0752, 0.3695], ["Be", 0.444, 0.8208, 0.6311], ["O", 0.8908, 0.7059, 0.3258], ["Be", 0.049, 0.2726, 0.753], ["Be", 0.1762, 0.257, 0.377], ["O", 0.3023, 0.2171, 0.5759], ["O", 0.5691, 0.3529, 0.6159], ["Be", 0.2033, 0.5424, 0.613], ["O", 0.0712, 0.4848, 0.4647], ["O", 0.8151, 0.4323, 0.8702], ["Al", 0.7854, 0.0966, 0.8004], ["O", 0.3726, 0.6512, 0.6429], ["Al", 0.4856, 0.4837, 0.4124], ["Al", 0.4435, 0.7451, 0.4133], ["Be", 0.5731, 0.292, 0.3042], ["O", 0.2863, 0.735, 0.3968], ["O", 0.8766, 0.4548, 0.321], ["O", 0.7184, 0.2075, 0.8072], ["O", 0.82, 0.8517, 0.8146], ["Be", 0.1931, 0.766, 0.4326], ["Be", 0.2061, 0.0002, 0.4361], ["Be", 0.122, 0.3771, 0.4575], ["O", 0.7953, 0.8578, 0.4272], ["Be", 0.7407, 0.7267, 0.4619], ["Al", 0.8846, 0.388, 0.4634], ["Be", 0.214, 0.0747, 0.6124], ["O", 0.1138, 0.8363, 0.4106], ["Be", 0.7032, 0.3257, 0.6442], ["O", 0.0694, 0.2823, 0.4068], ["Al", 0.4225, 0.0436, 0.6873], ["O", 0.8543, 0.0772, 0.863], ["O", 0.7729, 0.6435, 0.7407], ["Be", 0.1382, 0.9457, 0.8305], ["O", 0.4428, 0.4967, 0.5619], ["Be", 0.4613, 0.6115, 0.8662], ["O", 0.3214, 0.0492, 0.4962], ["O", 0.7185, 0.571, 0.5679], ["Al", 0.9832, 0.075, 0.6964], ["O", 0.2266, 0.603, 0.7419], ["O", 0.1595, 0.3754, 0.6152], ["Be", 0.9159, 0.2165, 0.392], ["O", 0.4108, 0.2121, 0.2984], ["O", 0.2949, 0.0058, 0.8408], ["Be", 0.1815, 0.8279, 0.6393], ["O", 0.831, 0.3107, 0.6206], ["O", 0.3766, 0.3989, 0.6613], ["O", 0.3243, 0.3266, 0.4026], ["O", 0.5616, 0.3718, 0.4043], ["Al", 0.9059, 0.0157, 0.5896], ["O", 0.0272, 0.7631, 0.6518], ["O", 0.0776, 0.0425, 0.8383], ["O", 0.8784, 0.1106, 0.6502], ["Be", 0.8137, 0.0051, 0.3159], ["Be", 0.2762, 0.2006, 0.722], ["O", 0.5917, 0.5884, 0.4664], ["O", 0.7016, 0.0067, 0.4766], ["O", 0.8395, 0.2986, 0.4031], ["O", 0.7251, 0.0193, 0.5742], ["O", 0.3363, 0.6622, 0.3011], ["O", 0.432, 0.8636, 0.5626], ["Al", 0.3197, 0.0384, 0.3276], ["Be", 0.9722, 0.4581, 0.8645], ["O", 0.3637, 0.8146, 0.8134], ["O", 0.2827, 0.3021, 0.8734], ["O", 0.6067, 0.1811, 0.6801], ["O", 0.9682, 0.5741, 0.7358], ["Be", 0.9663, 0.8648, 0.6492], ["O", 0.2265, 0.5768, 0.5521], ["Be", 0.8123, 0.1142, 0.5188], ["O", 0.4481, 0.6031, 0.3811], ["Be", 0.6043, 0.8678, 0.7218], ["O", 0.1285, 0.3093, 0.8052], ["Be", 0.5805, 0.5415, 0.2837], ["O", 0.6559, 0.4558, 0.2933], ["O", 0.9108, 0.9518, 0.299], ["Be", 0.0771, 0.146, 0.4885], ["O", 0.3975, 0.9334, 0.3173], ["O", 0.7813, 0.4681, 0.4701], ["O", 0.6302, 0.9477, 0.7778], ["Al", 0.3008, 0.9142, 0.537], ["Be", 0.2699, 0.6749, 0.6861], ["Be", 0.7136, 0.0328, 0.6344], ["O", 0.2153, 0.7568, 0.4976], ["O", 0.1171, 0.5894, 0.6541], ["O", 0.5604, 0.758, 0.8463], ["Be", 0.0592, 0.7993, 0.3447], ["O", 0.4164, 0.4588, 0.2934], ["O", 0.5181, 0.3255, 0.5096], ["Al", 0.624, 0.211, 0.7509], ["Be", 0.7793, 0.3123, 0.3504], ["O", 0.9609, 0.5381, 0.5476], ["Be", 0.1073, 0.5787, 0.5178], ["Be", 0.6801, 0.342, 0.8293], ["O", 0.0312, 0.3653, 0.8892], ["Be", 0.3323, 0.7135, 0.524], ["O", 0.8421, 0.8412, 0.6104], ["Be", 0.5138, 0.8487, 0.8185], ["O", 0.1414, 0.9495, 0.3121], ["Be", 0.1921, 0.2079, 0.8225], ["Al", 0.2463, 0.6308, 0.8115], ["O", 0.5748, 0.9026, 0.3882], ["Be", 0.6175, 0.8118, 0.2606], ["Be", 0.8097, 0.5495, 0.3128], ["Be", 0.884, 0.3737, 0.5654], ["Be", 0.38, 0.1933, 0.5235], ["Be", 0.6845, 0.5154, 0.6307], ["Al", 0.5995, 0.888, 0.528], ["O", 0.587, 0.9162, 0.665], ["Al", 0.2614, 0.3617, 0.5611], ["Be", 0.8244, 0.7881, 0.3026], ["Be", 0.1996, 0.3851, 0.8585], ["Be", 0.9245, 0.9903, 0.8425], ["Al", 0.9038, 0.8026, 0.7665], ["O", 0.3054, 0.5505, 0.8563], ["H", 0.3774, 0.6952, 0.2643], ["H", 0.1078, 0.7015, 0.2809], ["H", 0.4889, 0.8371, 0.2047], ["H", 0.9739, 0.5125, 0.332], ["H", 0.6278, 0.5678, 0.8842], ["H", 0.7812, 0.4112, 0.9068], ["H", 0.9184, 0.1705, 0.878], ["H", 0.0312, 0.3652, 0.9279]]}, "structure_after_r2scan": {"lattice_angstrom": [[11.0, 0.0, 0.0], [-5.5, 9.526, 0.0], [0.0, 0.0, 24.82]], "sites_fractional": [["Mo", 0.1912, 0.6555, 0.0609], ["S", 0.8561, 0.3211, 0.9991], ["S", 0.8577, 0.3219, 0.1242], ["Mo", 0.3574, 0.989, 0.0603], ["S", 0.0245, 0.6547, 0.9976], ["S", 0.0248, 0.6564, 0.1237], ["Mo", 0.1914, 0.1554, 0.0606], ["S", 0.8585, 0.8233, 0.997], ["S", 0.8576, 0.8217, 0.1231], ["Mo", 0.3591, 0.4885, 0.0608], ["S", 0.0249, 0.156, 0.9978], ["S", 0.0246, 0.1549, 0.1237], ["Mo", 0.5244, 0.8216, 0.0608], ["S", 0.193, 0.4896, 0.9986], ["S", 0.1925, 0.4893, 0.124], ["Mo", 0.5248, 0.3216, 0.061], ["S", 0.1913, 0.9894, 0.9971], ["S", 0.1908, 0.9885, 0.1234], ["Mo", 0.6915, 0.6554, 0.0597], ["S", 0.359, 0.3218, 0.9982], ["S", 0.3581, 0.3216, 0.124], ["Mo", 0.8577, 0.9889, 0.0605], ["S", 0.524, 0.656, 0.9975], ["S", 0.5264, 0.6545, 0.1228], ["Mo", 0.6902, 0.1542, 0.0613], ["S", 0.3576, 0.8218, 0.9976], ["S", 0.3574, 0.8229, 0.1229], ["Mo", 0.8581, 0.4891, 0.0612], ["S", 0.5249, 0.1553, 0.9978], ["S", 0.5234, 0.1544, 0.124], ["Mo", 0.0248, 0.8224, 0.0602], ["S", 0.6916, 0.4874, 0.9976], ["S", 0.6912, 0.4898, 0.1236], ["Mo", 0.025, 0.3222, 0.0613], ["S", 0.6905, 0.9886, 0.9978], ["S", 0.6909, 0.9875, 0.1239], ["Be", 0.9669, 0.6104, 0.6683], ["O", 0.9458, 0.9092, 0.7099], ["O", 0.6606, 0.7056, 0.2787], ["O", 0.2329, 0.947, 0.5945], ["O", 0.5167, 0.2819, 0.8509], ["O", 0.06, 0.0427, 0.6271], ["O", 0.6687, 0.9593, 0.2849], ["O", 0.6021, 0.7381, 0.7398], ["Be", 0.3849, 0.5658, 0.3217], ["Be", 0.0654, 0.0374, 0.3065], ["Be", 0.4018, 0.2453, 0.3993], ["Be", 0.2153, 0.3438, 0.6655], ["Be", 0.5155, 0.6258, 0.5158], ["O", 0.1457, 0.2256, 0.7075], ["O", 0.4921, 0.7683, 0.219], ["O", 0.6239, 0.7533, 0.5491], ["O", 0.0715, 0.5851, 0.831], ["O", 0.1779, 0.3136, 0.4971], ["Be", 0.6591, 0.6602, 0.7085], ["O", 0.5265, 0.5211, 0.8839], ["Be", 0.6184, 0.3879, 0.461], ["O", 0.0437, 0.8027, 0.7981], ["Be", 0.3816, 0.1642, 0.8215], ["Be", 0.6627, 0.7901, 0.7993], ["O", 0.4477, 0.0588, 0.7579], ["O", 0.121, 0.7056, 0.3169], ["Be", 0.5545, 0.4309, 0.5576], ["Be", 0.92, 0.279, 0.658], ["O", 0.3025, 0.2037, 0.7801], ["Al", 0.8482, 0.6027, 0.5205], ["O", 0.6798, 0.3858, 0.7652], ["O", 0.3235, 0.8573, 0.6691], ["O", 0.8481, 0.2755, 0.5169], ["O", 0.0809, 0.0368, 0.4508], ["Be", 0.4385, 0.3589, 0.8722], ["Be", 0.7034, 0.7146, 0.5914], ["Be", 0.3612, 0.9511, 0.8041], ["O", 0.7894, 0.4956, 0.6641], ["O", 0.3279, 0.1406, 0.672], ["O", 0.4464, 0.7235, 0.4837], ["Be", 0.4515, 0.556, 0.6364], ["O", 0.1638, 0.2018, 0.3176], ["Be", 0.0673, 0.5132, 0.7162], ["O", 0.6169, 0.6179, 0.6482], ["O", 0.0, 0.3525, 0.7101], ["O", 0.3266, 0.0898, 0.3927], ["Be", 0.3224, 0.2923, 0.2979], ["O", 0.634, 0.1985, 0.324], ["Be", 0.7233, 0.9615, 0.4167], ["Be", 0.938, 0.8936, 0.4505], ["Be", 0.4103, 0.2904, 0.6358], ["Be", 0.0255, 0.6564, 0.7886], ["O", 0.908, 0.1162, 0.7547], ["Al", 0.5745, 0.008, 0.3306], ["Be", 0.2821, 0.7587, 0.331], ["Be", 0.7886, 0.5135, 0.7305], ["O", 0.9479, 0.0938, 0.5257], ["O", 0.8793, 0.7544, 0.4874], ["O", 0.8202, 0.076, 0.3683], ["Be", 0.4417, 0.8217, 0.6306], ["O", 0.885, 0.7047, 0.3233], ["Be", 0.0468, 0.274, 0.7533], ["Be", 0.1716, 0.2567, 0.3763], ["O", 0.2989, 0.2185, 0.5752], ["O", 0.5652, 0.3541, 0.6153], ["Be", 0.1991, 0.543, 0.6124], ["O", 0.0678, 0.4875, 0.4637], ["O", 0.8125, 0.4351, 0.8697], ["Al", 0.7827, 0.098, 0.8009], ["O", 0.3698, 0.6526, 0.6428], ["Al", 0.4811, 0.4837, 0.4118], ["Al", 0.4392, 0.7449, 0.4123], ["Be", 0.5673, 0.2901, 0.3012], ["O", 0.2819, 0.7334, 0.3951], ["O", 0.8708, 0.4537, 0.3198], ["O", 0.7152, 0.2083, 0.8075], ["O", 0.8179, 0.8519, 0.8146], ["Be", 0.1889, 0.7647, 0.4311], ["Be", 0.1987, 0.9982, 0.4328], ["Be", 0.1192, 0.38, 0.4563], ["O", 0.7888, 0.8584, 0.4264], ["Be", 0.7359, 0.7269, 0.4607], ["Al", 0.8811, 0.3893, 0.4623], ["Be", 0.2101, 0.076, 0.6109], ["O", 0.1107, 0.8353, 0.4083], ["Be", 0.7002, 0.3271, 0.6438], ["O", 0.0651, 0.2837, 0.4059], ["Al", 0.4195, 0.0451, 0.6871], ["O", 0.853, 0.0784, 0.8633], ["O", 0.7691, 0.6437, 0.7408], ["Be", 0.1365, 0.9471, 0.8297], ["O", 0.4389, 0.4968, 0.5604], ["Be", 0.4594, 0.6112, 0.8664], ["O", 0.3176, 0.0514, 0.4949], ["O", 0.7143, 0.5722, 0.5671], ["Al", 0.9789, 0.0756, 0.6963], ["O", 0.2243, 0.6066, 0.742], ["O", 0.1565, 0.3761, 0.6146], ["Be", 0.9116, 0.2177, 0.3909], ["O", 0.4051, 0.2099, 0.2949], ["O", 0.2929, 0.0071, 0.8407], ["Be", 0.1796, 0.831, 0.6384], ["O", 0.8288, 0.3127, 0.6202], ["O", 0.373, 0.4005, 0.6616], ["O", 0.3197, 0.3265, 0.4021], ["O", 0.5569, 0.3714, 0.4036], ["Al", 0.9031, 0.0171, 0.5888], ["O", 0.0253, 0.7658, 0.6511], ["O", 0.0757, 0.0438, 0.8377], ["O", 0.8755, 0.1124, 0.6498], ["Be", 0.8083, 0.0046, 0.3148], ["Be", 0.2727, 0.2008, 0.7221], ["O", 0.5876, 0.5892, 0.4655], ["O", 0.6969, 0.0086, 0.4758], ["O", 0.8333, 0.2981, 0.4024], ["O", 0.7222, 0.0203, 0.5736], ["O", 0.3303, 0.6589, 0.2998], ["O", 0.4282, 0.864, 0.5621], ["Al", 0.3143, 0.0373, 0.3251], ["Be", 0.9688, 0.4587, 0.8644], ["O", 0.3621, 0.816, 0.8151], ["O", 0.2803, 0.3024, 0.8742], ["O", 0.6042, 0.1828, 0.6798], ["O", 0.9649, 0.5752, 0.7353], ["Be", 0.9629, 0.8665, 0.6484], ["O", 0.2227, 0.5787, 0.5516], ["Be", 0.8092, 0.1156, 0.5179], ["O", 0.4442, 0.603, 0.38], ["Be", 0.6015, 0.8694, 0.722], ["O", 0.127, 0.3113, 0.8055], ["Be", 0.5749, 0.5397, 0.282], ["O", 0.6505, 0.4541, 0.2907], ["O", 0.9049, 0.9511, 0.2969], ["Be", 0.0734, 0.1471, 0.487], ["O", 0.3914, 0.9315, 0.3152], ["O", 0.7782, 0.4697, 0.4695], ["O", 0.6278, 0.9472, 0.7789], ["Al", 0.2985, 0.9169, 0.5355], ["Be", 0.2667, 0.6771, 0.6858], ["Be", 0.7109, 0.0337, 0.6339], ["O", 0.2127, 0.7589, 0.4965], ["O", 0.114, 0.5904, 0.6538], ["O", 0.559, 0.7578, 0.847], ["Be", 0.0537, 0.7979, 0.3427], ["O", 0.411, 0.4571, 0.2921], ["O", 0.5153, 0.326, 0.5088], ["Al", 0.6214, 0.2113, 0.7507], ["Be", 0.7733, 0.3117, 0.3493], ["O", 0.9576, 0.5403, 0.5472], ["Be", 0.1037, 0.5807, 0.517], ["Be", 0.6774, 0.3421, 0.8293], ["O", 0.0282, 0.3672, 0.8896], ["Be", 0.3289, 0.7151, 0.5232], ["O", 0.8384, 0.8424, 0.6096], ["Be", 0.5118, 0.8493, 0.8202], ["O", 0.1357, 0.9481, 0.31], ["Be", 0.1898, 0.2089, 0.8226], ["Al", 0.2444, 0.632, 0.8118], ["O", 0.5693, 0.9037, 0.3873], ["Be", 0.6118, 0.8112, 0.2595], ["Be", 0.8042, 0.5479, 0.3104], ["Be", 0.8818, 0.3756, 0.5648], ["Be", 0.3766, 0.1944, 0.5227], ["Be", 0.6808, 0.5167, 0.6301], ["Al", 0.5959, 0.8894, 0.5272], ["O", 0.5845, 0.9177, 0.665], ["Al", 0.2576, 0.3627, 0.56], ["Be", 0.8191, 0.7871, 0.3], ["Be", 0.1994, 0.3867, 0.8588], ["Be", 0.9223, 0.9909, 0.8424], ["Al", 0.9008, 0.8032, 0.7659], ["O", 0.3036, 0.5515, 0.8567], ["H", 0.3685, 0.6898, 0.2628], ["H", 0.1036, 0.6998, 0.2788], ["H", 0.4811, 0.8482, 0.2121], ["H", 0.9684, 0.5122, 0.3306], ["H", 0.6273, 0.5693, 0.8834], ["H", 0.7791, 0.4261, 0.9062], ["H", 0.919, 0.1726, 0.8771], ["H", 0.0182, 0.3576, 0.9281]]}, "definitions": "The barrier for holes is the channel's valence edge less the insulator's, and that for electrons is the insulator's conduction edge less the channel's. By our own rule, the glass's valence edge passes over one filled level for every 20 anions, which in oxides usually puts it 0.2 to 0.7 eV under the highest, and with nitrogen can put it further. Its conduction edge passes over up to as many empty levels that are spread over fewer than ten atoms.", "run_times": ["r²SCAN and HSE06 on the channel in our DFT code, 2 runs (3 to 12 atoms): 8 to 30 s each on 16 vCPUs (AMD EPYC, Intel Xeon).", "melt, quench and vibrations of the glass with PET-MAD, 6 runs (147 atoms): 2,526 to 6,368 s each on 4 vCPUs (AMD EPYC).", "r²SCAN relaxation of the glass in our DFT code, 6 runs (147 atoms): 114 to 233 s each on 16 vCPUs (AMD EPYC).", "levels of the glass in our DFT code, once with HSE06 and twice with dielectric-dependent PBE0, 6 runs (147 atoms): 139 to 283 s each on 16 vCPUs (AMD EPYC, Intel Xeon).", "melt and quench of the film with PET-MAD, 16 runs (180 atoms): 2,249 to 5,730 s each on 4 vCPUs (AMD EPYC, Intel Xeon).", "relaxation of the sheet on the film with PET-MAD and D3, 16 runs (216 atoms): 363 to 1,248 s each on 4 vCPUs (AMD EPYC).", "r²SCAN+rVV10 relaxation of the stack in our DFT code, 16 runs (216 atoms): 49 to 238 s each on 16 vCPUs (AMD EPYC, Intel Xeon)."]}